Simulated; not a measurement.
{"property": "adsorption energy", "adsorbate": "SiMe3Cl", "adsorbate_name": "chlorotrimethylsilane", "adsorbate_formula": "C3H9ClSi", "surface": "bare W(110)", "series": ["Adsorption of trimethylsilyl compounds, Me3SiX, on bare W(110), changing the group X", "Adsorption of the methylchlorosilanes on bare W(110), changing the number of Cl", "Adsorption of SiMe3Cl on the close-packed faces of bare metals, changing the metal", "Adsorption of SiMe3Cl on the metals, nitrides and oxides that meet in selective deposition, changing the surface"], "definition": "The energy of the slab with one adsorbate, less those of the relaxed clean slab and the free adsorbate, so that a negative one means binding. It has no zero-point, thermal or spin–orbit term.", "method": "Plane-wave PAW DFT, with a dipole correction and Gaussian smearing of 0.2 eV, extrapolated to none. r²SCAN+rVV10 relaxed the slabs at a cutoff of 570 eV with a Γ-centred 3×3 mesh. rev-vdW-DF2 and vdW-DF2 each relaxed the lowest structure and its references again, with no search of its own (so a looser form may be lower in it) and with the slab scaled to its own lattice, at 510 eV (570 for vdW-DF2). The free adsorbate is in a box, at Γ with 0.01 eV of smearing, relaxed from a conformer that the learned potential OrbMol chose. The DFT code's cutoffs are the middle of a smooth edge, and its single points have its search for lower electronic states. The slab's runs have no spin.", "slab": "The slab was cut from the bulk crystal, with 4 atomic layers. The lowest 2 are held at the bulk's places. Its cell has 64 W, and one adsorbate on one side, which is 0.88 per nm².", "search": "The learned potential PET-MAD with D3 and another learned potential proposed poses from 240 starts and 60 further moves. DFT took a few steps in 12 trials, and went on to relax 6. The search was for the whole molecule, and didn't look for its reactions, whose products may lie much lower. Starts were put in contact, so a barrier may lie between the gas and a structure here.", "known_errors": "Against 16 measured energies of NH₃ and small organic molecules on Cu, Ag, Au and Pt, r²SCAN+rVV10 failed our check. It missed them by 0.22 eV on average (31% of their mean), always binding too strongly, and changes between like cases by 0.22 eV (42%). The other methods' errors in the energies were 11% in rev-vdW-DF2, 34% in vdW-DF2 and 55% in RPBE (4 cases). None of those adsorbates had Cl or Si. Against the RPA on its own structures, on Cu, Ru, Mo and TiN, r²SCAN+rVV10 bound molecules more strongly by 0.42 eV on average (44%, in 38 cases), and atoms and radicals by 0.45 eV (12%, in 17). rev-vdW-DF2 did so by 21% and 13%. In 70 random cases, two searches that were at least as thorough as this one differed by over 0.05 eV in five (by up to 1.2 eV, or about 50%), and in a sixth only one of them found a minimum with the molecule whole. So a lower structure is missed in a few per cent or more. In 25 cases, 1.3 to 2 times the area moved the energy by 0.02 eV on average (1%), and 0.19 at most. On ten metallic faces two more held layers moved CO's and O's energies by 0.06 eV on average (2%), and by 0.13 at most.", "adsorption_energy_eV": {"r²SCAN+rVV10": -0.79, "rev-vdW-DF2": -0.67, "vdW-DF2": -0.44}, "agreement": "The 3 functionals agree on the sign. They span 0.35 eV, or 44% of r²SCAN+rVV10's value.", "lower_product_from_another_start": {"about": "So in r²SCAN+rVV10 the whole adsorbate is at best metastable. The barrier to this wasn't calculated and may be high, and other products may lie lower.", "binding": "It is split into C3H9Si (bonded to the surface's W) and Cl (bonded to the surface's W). Within the adsorbate 1 Si–Cl bond opened.", "energy_from_the_same_zero_eV": {"r²SCAN+rVV10": -2.58, "rev-vdW-DF2": -2.22, "vdW-DF2": -1.05}}, "log10_of_the_desorption_rate_per_s": {"about": "Only an estimate, which takes the binding energy for the barrier. Its prefactor of 1e16 per second is assumed, and could be off by two or three powers of ten. Each 0.1 eV of error in the energy is about another, and r²SCAN+rVV10 mostly binds too strongly, so the true rate is probably higher, and may lie outside the range. A reaction may come first.", "150 °C": {"r²SCAN+rVV10": 7, "range_over_the_functionals": [7, 11]}, "300 °C": {"r²SCAN+rVV10": 9, "range_over_the_functionals": [9, 12]}}, "in_r²SCAN+rVV10": {"geometry": {"about": "A bond here is a distance within 0.4 Å of the sum of two covalent radii, or 0.3 Å with H.", "binding": "Its Cl is bonded to 1 W of the surface.", "bonds_to_the_surface": {"adsorbate Cl (which had bonds to 1 Si) to surface W": {"ang": [2.64], "bond_index_ICOBI": [0.27]}}, "height_of_its_lowest_Cl_over_the_outermost_W_ang": 2.72, "its_most_changed_bonds_free_and_adsorbed_ang": {"Si–Cl": [[2.081, 2.149]], "Si–C": [[1.859, 1.849], [1.859, 1.851], [1.859, 1.857]]}, "largest_move_in_the_slab_but_for_H_ang": {"W": 0.09}, "shortest_distance_to_its_periodic_images_ang": 6.17}, "parts_of_the_energy_eV": {"straining_the_slab": 0.07, "straining_the_adsorbate": 0.08, "between_its_periodic_images_without_the_slab": 0.0, "joining_the_two_in_those_shapes": -0.94}, "rVV10's_term_within_the_whole_eV": -0.46, "bader_charges_e": {"net_on_the_adsorbate's_atoms": -0.04, "at_its_closest_bonds_before_and_after": {"adsorbate Cl (which had bonds to 1 Si)": [-0.81, -0.79], "surface W": [-0.06, 0.12]}}, "dipole_of_the_free_adsorbate_debye": 2.26, "work_function_clean_and_covered_eV": [4.99, 3.77], "d_band_centre_of_the_clean_site_from_the_fermi_level_eV": {"W": 0.0}, "other_relaxed_structures": [{"binding": "Its H is near enough to the surface's W for a long or partial bond.", "closest_bonds": ["adsorbate H (which had bonds to 1 C) to surface W, 2.28 Å"], "energy_from_the_same_zero_eV": -0.45}], "structure": {"about": "In Å, from the slab's nearest atom, with z along the outward normal.", "cell_ang": [[10.951, 0.0, 0.0], [-3.65, 10.325, 0.0], [0.0, 0.0, 28.0]], "adsorbate": ["Si -1.26 -0.70 3.93", "C -2.79 0.32 3.73", "H -3.54 0.01 4.46", "H -2.59 1.38 3.87", "H -3.24 0.19 2.74", "C -0.46 -0.48 5.59", "H -1.14 -0.84 6.38", "H 0.47 -1.04 5.66", "H -0.25 0.57 5.79", "C -1.50 -2.49 3.50", "H -0.56 -3.01 3.33", "H -2.03 -2.99 4.32", "H -2.13 -2.61 2.61", "Cl 0.23 0.13 2.63"], "nearest_atoms_of_the_slab": ["W 0.00 0.00 0.00", "W -1.83 -2.59 -0.09", "W -2.75 0.00 -0.11", "W -5.47 0.00 -0.09", "W -4.57 -2.58 -0.09", "W 2.76 0.01 -0.11", "W -3.65 2.58 -0.09", "W 0.92 -2.60 -0.11", "W -0.91 2.60 -0.10", "W -0.91 -5.17 -0.09"]}}, "as_the_other_functionals_relaxed_it": {"rev-vdW-DF2": {"lattice_longer_by_percent": 0.3, "bond_from_its_Cl_to_W_ang": 2.66}, "vdW-DF2": {"lattice_longer_by_percent": 2.7, "bond_from_its_Cl_to_W_ang": 3.01}}, "orbital_levels_from_the_vacuum_eV": {"about": "An empty level within 1.2 eV of the vacuum is left out.", "r²SCAN+rVV10": {"free_adsorbate": {"highest_filled": -7.3}}}, "runs_below": "They are those on the slab with its adsorbate, and any that ran out of memory. The references' had like inputs, and are left out with their warnings. The first steps were stopped after six on purpose, which the DFT code can call a failure.", "run_times": ["relaxations with a learned potential, and not DFT, 2 runs (78 atoms): 1 to 26 s each on one shared H100.", "anneals by molecular dynamics, and relaxations with a learned potential, and not DFT (78 atoms): 48 s on one shared H100.", "search for poses with the learned potential PET-MAD-S 1.6.0 and D3 (78 atoms): 886 s on 16 vCPUs (AMD EPYC).", "r²SCAN+rVV10 first steps from several poses in the DFT code, 4 runs (78 atoms): 709 to 1,805 s each on 8 vCPUs (AMD EPYC, Intel Xeon).", "r²SCAN+rVV10 relaxation, 6 runs (78 atoms): 142 to 1,800 s each on 8 vCPUs (AMD EPYC).", "run in the DFT code that needed more memory, 2 runs: 329 to 351 s each on 8 vCPUs (AMD EPYC).", "r²SCAN+rVV10 single point (78 atoms): 424 s on 16 vCPUs (AMD EPYC).", "r²SCAN+rVV10 single point, 3 runs (78 atoms): 283 to 292 s each on 8 vCPUs (AMD EPYC).", "rev-vdW-DF2 relaxation, 2 runs (78 atoms): 189 to 757 s each on 8 vCPUs (AMD EPYC, Intel Xeon).", "rev-vdW-DF2 single point, 2 runs (78 atoms): 100 to 103 s each on 8 vCPUs (AMD EPYC).", "vdW-DF2 relaxation, 2 runs (78 atoms): 1,055 to 1,242 s each on 8 vCPUs (AMD EPYC).", "vdW-DF2 single point, 2 runs (78 atoms): 64 to 79 s each on 16 vCPUs (AMD EPYC)."]}